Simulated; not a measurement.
{"formula": "Mg3WN4", "space_group": "Pmn2_1", "property": "point defect", "of": {"defect": "interstitial Mg"}, "method": {"name": "HSE06 supercell at one k-point, with the atoms held where r²SCAN left them after a search in PBEsol, and corrected for its size", "program": "VASP 6.6.1, with our DFT code for the band gap and the permittivities, and pydefect 0.10.1 for the correction", "known_error": "This sort of defect wasn't checked systematically, but donors' levels deeper than 0.1 eV were 0.3 eV from measured ones on average, and anion vacancies' 0.5 eV."}, "notes": ["Charges from +2 to −4 were calculated, in a supercell of 64 atoms whose images lie 10.3 Å apart. There, at one mean-value k-point, away from Γ, VASP relaxed 19 defect structures with PBEsol, and then, with r²SCAN, the best at each charge that the defect held. A relaxation stops, often at its first step in the second functional, once it is predicted to gain under 4 meV more in the first or 8 meV in the second, and that gain is counted. One that runs out of steps may have up to 50 meV left. The size correction (after Kumagai and Oba) uses a static permittivity of 8.0 to 9.9 by axis.", "Each charge's spin was chosen at a k-point that splits degenerate levels, and in PBEsol unless another came close there, so a higher one may be the true one. Only its likeliest places were calculated, so a lower one may have been missed. Only the nearest neighbours are listed, so longer bonds may be left out.", "The remaining notes are on the crystal's structure and ground state.", "The gap in r²SCAN is typically 20 to 30% too narrow, by our tests."], "caution": "Some of these results are doubtful; see the notes after them.", "values": {"host_band_gap_eV": 4.83, "stable_charges": null, "transition_levels": [{"charges": "+2/+1", "above_valence_band_eV": 3.52, "below_conduction_band_eV": 1.31}]}, "structure": {"cell": {"a": 6.734, "b": 5.821, "c": 5.243}, "sites": [["Mg", "2a", 0, 0.1622, 0], ["Mg", "4b", 0.2477, 0.3312, 0.4994], ["W", "2a", 0, 0.8295, 0.4911], ["N", "2a", 0, 0.1361, 0.5978], ["N", "2a", 0, 0.8271, 0.1378], ["N", "4b", 0.2308, 0.6772, 0.5986]], "relaxed_in": "r²SCAN", "starting_structure": "a calculated one from the Open Quantum Materials Database"}, "ground_state": {"method": "r²SCAN", "program": "our DFT code", "energy_above_hull_meV_per_atom": 0, "magnetic_order": "none"}, "notes_on_the_results": {"notes": ["VASP then ran HSE06 on six of the defect's structures and on the perfect cell, with the atoms held. Those are the states that were stable in r²SCAN or might become so, and the hybrid hasn't tested any other charge. The valence-band top is the perfect cell's highest level, moved by r²SCAN's step from its k-point to the true top, and the gap of 4.8 eV is HSE06's by our DFT code. These values leave out spin–orbit coupling, which narrows the ground state's gap by 0.06 eV.", "The study in r²SCAN has these doubts. The closed shell at a charge of 0 came out unstable beside a stable open one, from whose structure it wasn't started. So a lower form or spin of it may have been missed, and its energy and levels aren't settled. A charge more negative than 0 would be unusual for this defect, and isn't counted. Whether a charge more negative than 0 is stable isn't known, since that turns on an energy that this method can't give. The hybrid ran only on its structures, so a level beside a charge of 0 and −1 isn't settled here either.", "As the Fermi level rises through the gap, the defect's charge seems to go from +2 to +1, then −1, then −2. (+2/+1) lies 3.52 eV above the valence-band top and 1.31 eV below the conduction-band bottom. (+1/−1) isn't settled, and came out 4.14 eV above the valence-band top and 0.68 eV below the conduction-band bottom. It takes more than one electron at once, but there the charge 0 lies 0.09 eV higher, so near that a negative U isn't shown. (−1/−2) isn't settled, and came out 4.57 eV above the valence-band top and 0.26 eV below the conduction-band bottom.", "Counting from the valence-band top, the study from r²SCAN's energies, in the same gap, has (+2/+1) at 3.55 eV; (+1/−1) at 4.15 eV; (−1/−2) at 4.69 eV. Not all of that study's levels are settled.", "At a charge of +2, it has 4 N at 2.04 to 2.26 Å and 2 Mg at 2.49 Å. At a charge of +1, with one unpaired electron and 80% of the atoms' spin on one W, it has 4 N at 2.07 to 2.30 Å and 2 Mg at 2.47 Å. At a charge of −1, with three unpaired electrons and 61% of the atoms' spin on one W, it has 6 N at 2.13 to 2.46 Å, 2 Mg at 2.43 Å and 1 W at 2.53 Å. At a charge of −2, with two unpaired electrons and 81% of the atoms' spin on one W, it has 4 N at 2.07 to 2.27 Å.", "That near the conduction-band bottom, and at so high a charge, (−1/−2) may not lie in the gap at all, given the error of the correction for the cell's size. At a charge of −1 or −2 the defect has more electrons than its kind usually holds. The extra electrons may be trapped on the host's atoms beside it, and no run shows whether they would be lower if trapped far away.", "HSE06 often makes so wide a gap too narrow, by a few tenths of an eV or, in the widest, by over 2 eV, so levels may lie further from one edge or both than is given, and one just inside the true gap may be missed."]}, "run_times": {"this_property": ["Our DFT code, r²SCAN single point (16 atoms, 48 k-points): 9 s on 4 vCPUs (Intel Xeon 6975P-C).", "Our DFT code, HSE06 single point with band energies (16 atoms, 36 k-points, bands at 8 k-points): 68 s on 16 vCPUs (AMD EPYC).", "Our DFT code, r²SCAN single point with band energies (16 atoms, 108 k-points, bands at 4 k-points): 16 s on 4 vCPUs (Intel Xeon 6975P-C).", "Our DFT code, r²SCAN DFPT Γ-point phonons, permittivity and Born charges with their ground state (16 atoms, 48 k-points, further k-points of its own for the field's response): 95 s on 4 vCPUs (Intel Xeon Platinum 8488C).", "pydefect, finite-size charge corrections, 30 runs: 2 to 4 s each on 4 vCPUs, summing to 77 s.", "Its runs, timed or not, include those on the perfect crystal, and the semilocal search for the defect's structures."]}}